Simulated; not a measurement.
{"formula": "La11Pt4Ga9", "space_group": "Cmmm", "property": "electric field gradients and quadrupole couplings", "method": {"name": "r²SCAN", "program": "dft", "known_error": "These runs use's own PAW data, which differ from the ground state's."}, "notes": ["The gradients are for atoms at rest. Vzz is the tensor's principal value of largest size. A coupling is the size of eQVzz/h, for the isotope's tabulated quadrupole moment Q (Stone, IAEA, INDC(NDS)-0833, 2021). A site's number counts its element's sites in the structure's order.", "Spin–orbit coupling is left out, which can move the gradients at and beside Pt. In our tests it moved some heavy elements' by next to nothing, and Bi's in Bi₂Se₃ by over half.", "We haven't compared a gradient at Pt with measurement, so the known error doesn't cover it."], "caution": "Some of these results are doubtful; see the notes after them.", "values": {"sites": {"La1": {"Vzz_1e21_V_per_m2": 13.4, "asymmetry": 0.16, "isotope": "139La", "quadrupole_coupling_size_MHz": 66.6, "highest_NQR_line_MHz": 14.2}, "La2": {"Vzz_1e21_V_per_m2": -6.47, "asymmetry": 0.64, "isotope": "139La", "quadrupole_coupling_size_MHz": 32.2, "highest_NQR_line_MHz": 6.6}, "La3": {"Vzz_1e21_V_per_m2": 13.9, "asymmetry": 0.15, "isotope": "139La", "quadrupole_coupling_size_MHz": 69.1, "highest_NQR_line_MHz": 14.8}, "La4": {"Vzz_1e21_V_per_m2": -6.29, "asymmetry": 0.76, "isotope": "139La", "quadrupole_coupling_size_MHz": 31.4, "highest_NQR_line_MHz": 6.3}, "La5": {"Vzz_1e21_V_per_m2": -12.8, "asymmetry": 0.82, "isotope": "139La", "quadrupole_coupling_size_MHz": 63.6, "highest_NQR_line_MHz": 12.6}, "Pt": {"Vzz_1e21_V_per_m2": 42.4, "asymmetry": 0.52, "Vzz_axis": "along c"}, "Ga1": {"Vzz_1e21_V_per_m2": -0.91, "asymmetry": 0.56, "isotope": "69Ga", "quadrupole_coupling_size_MHz": 3.78, "highest_NQR_line_MHz": 1.99}, "Ga2": {"Vzz_1e21_V_per_m2": 3.54, "asymmetry": 0.38, "isotope": "69Ga", "quadrupole_coupling_size_MHz": 14.6, "highest_NQR_line_MHz": 7.49}, "Ga3": {"Vzz_1e21_V_per_m2": -3.0, "asymmetry": 0.7, "isotope": "69Ga", "quadrupole_coupling_size_MHz": 12.4, "highest_NQR_line_MHz": 6.68}}}, "structure": {"cell": {"a": 14.381, "b": 21.763, "c": 3.886}, "sites": [["La", "2a", 0, 0, 0], ["La", "4g", 0.3053, 0, 0], ["La", "4i", 0, 0.1674, 0], ["La", "4i", 0, 0.3732, 0], ["La", "8p", 0.2362, 0.1758, 0], ["Pt", "8q", 0.1601, 0.3975, 0.5], ["Ga", "2c", 0.5, 0, 0.5], ["Ga", "8q", 0.0982, 0.2686, 0.5], ["Ga", "8q", 0.1481, 0.0698, 0.5]], "relaxed_in": "r²SCAN", "starting_structure": "a guess, made by putting other elements into a known structure and scaling its cell"}, "ground_state": {"method": "r²SCAN", "program": "dft", "energy_above_hull_meV_per_atom": 65, "magnetic_order": "none"}, "notes_on_the_results": {"notes": ["By Löwdin's projections in the DFT code, Pt's d orbitals hold 8.93 electrons, and dxy + dx²−y² − (dxz + dyz)/2 − dz² is +0.02, with z along the axis of Vzz. These counts move charge from anions to cations, so they compare only between sites with like neighbours, and to about 0.03 electron. A positive imbalance makes Vzz more positive, but uneven p orbitals, which aren't counted, often outweigh it.", "The gradient at Pt is what is left of large parts that cancel.", "At La1, La2, La3, La4, La5, Ga1, Ga2 and Ga3, a coarser mesh of k-points may change the gradient by up to a quarter, or by 0.04 × 10²¹ V/m² where it is small.", "Where the asymmetry is near 1, Vzz's sign and axis say little."]}, "run_times": {"this_property": ["r²SCAN single point with electric field gradients (24 atoms, 300 k-points): 30 s on 16 vCPUs (Intel Xeon).", "r²SCAN single point with electric field gradients on a coarser k-mesh as a check (24 atoms, 168 k-points): 2.9 min on 4 vCPUs (Intel Xeon).", "r²SCAN single point (24 atoms, 168 k-points): 91 s on 16 vCPUs (Intel Xeon).", "Together these used 44 vCPU-minutes."]}}